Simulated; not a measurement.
{"formula": "BiOI", "space_group": "P4/nmm", "property": "relaxed structure and ground state", "method": {"name": "r²SCAN+D3", "program": "dft", "in_general": "The crystal is relaxed with density functional theory in a plane-wave PAW code, using r²SCAN+D3, with spin. That is r²SCAN, a meta-GGA functional, with the D3(BJ) correction for dispersion forces. DFT starts from a learned potential's guess (PET-MAD or PET-OMat) where that lies near the starting structure, and from the starting structure too where the guess goes far. A few collinear magnetic orders are tried wherever a moment survives, and the relaxation keeps the starting symmetry unless such an order lowers it. All this is at 0 K, for perfectly ordered crystals, without zero-point energy, spin–orbit coupling or a Hubbard U. D3 adds an attraction between pairs of atoms, whose strength goes by their elements and their numbers of neighbours. It is used with Becke–Johnson damping and without its three-body term. D4 has one, but its pair terms differ too, since they depend on charges and have other fitted numbers. In the binding between layers, chains or molecules, that difference outweighed the triples in about half of 38 crystals that we compared. For some elements the pairs' strength can change abruptly with the number of neighbours, which put steps of up to 75 meV per atom in the energies of their measured crystals as we scaled the cells. Such steps turned up with Cr, Mn, Fe, Co, Ni, Ge, Mo, Tc, Ru, Pd, In, Sn, W, Re, Tl and Pb, though seldom with some of them.", "caveats": ["Spin–orbit coupling, which is left out, may narrow this gap. In our tests on 266 insulators with bismuth, pooled over methods from PBE and r²SCAN to hybrids and G₀W₀, it took 0.45 eV off the gap in the median, and up to 1.7."]}, "structure": {"origin_choice": 2, "cell": {"a": 3.99, "c": 9.282}, "sites": [["Bi", "2c", 0.25, 0.25, 0.1314], ["O", "2a", 0.75, 0.25, 0], ["I", "2c", 0.25, 0.25, 0.6699]], "relaxed_in": "r²SCAN+D3", "starting_structure": "a measured one from the Crystallography Open Database", "before_relaxation": {"space_group": "P4/nmm", "origin_choice": 2, "cell": {"a": 3.994, "c": 9.155}, "sites": [["Bi", "2c", 0.25, 0.25, 0.1336], ["O", "2a", 0.75, 0.25, 0], ["I", "2c", 0.25, 0.25, 0.6659]]}}, "values": {"volume_Å3_per_atom": 24.63, "density_g_per_cm3": 7.91, "formation_energy_eV_per_atom": -1.079, "band_gap_eV": 1.93, "least_direct_gap_eV": 2.22, "magnetic_order": "none"}, "measured": ["Measured at 295 K: a = 3.994 Å and c = 9.155 Å (Kandanapitiye et al., Inorganic Chemistry, 2014; COD 4341500). The relaxed volume is 1.2% larger. In the measured cell, the relaxed fractional coordinates put every atom within 0.04 Å of its measured place."], "notes_on_the_results": {"notes": ["Relaxed BiOI: space group P4/nmm, 6 atoms in the primitive cell, 24.63 Å³ per atom, 7.91 g/cm³", "Neighbours: Bi has 4 O at 2.34 Å and 4 I at 3.37 Å [BiO₄I₄ square antiprism]. O has 4 Bi at 2.34 Å. I has 4 Bi at 3.37 Å. The shortest Bi–Bi distance is 3.73 Å.", "The strongest bonds, judged by their lengths, form layers, and the shortest contact between those is I–I at 4.23 Å.", "Formation energy: −1.079 eV per atom, from rhombohedral Bi (space group R-3m), O₂ molecules and solid I₂ (space group Cmce).", "Magnetism: no moments survive from a start with parallel spins.", "Band gap (r²SCAN+D3): 1.93 eV, indirect, from a point near k = (0.42, 0, 0.5) to a point near k = (0, 0, 0.33). The least direct gap is 2.22 eV, at Z. Spin–orbit coupling, which is left out, may narrow this gap. In our tests on 266 insulators with bismuth, pooled over methods from PBE and r²SCAN to hybrids and G₀W₀, it took 0.45 eV off the gap in the median, and up to 1.7. Here k is in the reciprocal axes of the conventional cell."]}, "run_times": {"this_calculation": ["r²SCAN+D3 single point (6 atoms, 64 k-points, spin-polarised): 7 s on 4 vCPUs (AMD EPYC).", "r²SCAN+D3 relaxation, 2 runs (6 atoms): 11 s (64 k-points, 7 steps) and 11 s (256 k-points, 4 steps) on 4 vCPUs (AMD EPYC).", "r²SCAN+D3 single point with band energies, 3 runs (6 atoms, 64 k-points): from 4 s (bands at 17 k-points) to 8 s (bands at 31 k-points) on 4 vCPUs (AMD EPYC), summing to 18 s.", "s-dftd3, D3 dispersion energies at several volumes (6 atoms): 1 s on 4 vCPUs (AMD EPYC).", "Together these used 3.2 vCPU-minutes."]}}